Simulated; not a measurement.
{"formula": "GaAs", "space_group": "F-43m", "property": "a dopant's or impurity's charge states, levels and formation energy", "of": {"defect": "interstitial Pd"}, "series": ["Guests between the atoms in GaAs (F-43m)", "Pd between the atoms in different crystals"], "results": {"r²SCAN": {"method": {"name": "r²SCAN supercell at one k-point, searched from several starting structures in PBEsol, corrected for its size, and set against HSE06's band edges, with the energies of the states that are stable or nearly so from a larger supercell of 128 atoms at four k-points", "program": "VASP 6.6.1 for the supercells and the alignment of the band edges, and our DFT code for the host's permittivities, gap in HSE06 and competing phases, with our own scripts for the search, the relaxations and the size correction", "known_error": "As it's run here, against 10 measured levels of interstitials (all in Si or Ge), this method was 0.08 eV off on average, or 7% of the gap (18% at worst), where guessing mid-gap is 27% off. Any that it didn't find in the gap (2) count as at its edge. That passed our mark. As it's run here, against 33 measured levels of 4d and 5d metals on a site (21 in Si or Ge), this method was 0.18 eV off on average, or 14% of the gap (35% at worst), and mostly too high, where guessing mid-gap is 26% off. Any that it didn't find in the gap (5) count as at its edge. That passed our mark. The tests of the method as it's run here weren't blind: the calculation, and our rules for which values count, were refined after results on those cases had been seen, though nothing was fitted to them. Formation energies were checked only for 8 interstitial 3d metals in Si, and were 0.43 eV (16%) from measured ones on average, and mostly too low.", "formation_energies": "They are VASP's, all lowered by 0.03 eV, which is our DFT code's difference from it on single points at a charge of 0, each with its own elements. That is because VASP's PAW files here are lighter."}, "values": {"host_band_gap_in_HSE06_eV": 1.36, "stable_charges": [0], "further_charges_may_be_stable": true, "transition_levels": [], "formation_energy_with_fermi_level_at_valence_band_top_eV": {"+2": 2.08, "+1": 1.97, "0": 1.95}, "formation_energy_with_fermi_level_in_mid_gap_eV": 1.95, "growth_for_these_energies": {"favours_the_defect": "most", "chemical_potentials_from_elements_at_0_K_eV": {"Pd": -0.62}, "in_equilibrium_with": ["solid PdAs₂ from the Materials Project", "solid Pd₂Ga from the Materials Project"]}}, "bader_charges": {"method": "Bader's partition of r²SCAN's density in our DFT code, on VASP's structures and spins, in units of e. They are usually much smaller than formal charges.", "by_the_cell's_charge": {"0": {"guest": -0.33, "nearest_neighbours": [{"element": "Ga", "count": 3, "mean_charge": 0.75, "in_the_perfect_crystal": 0.77}, {"element": "As", "count": 3, "mean_charge": -0.71, "in_the_perfect_crystal": -0.77}]}}}, "second_code": {"method": "Our DFT code repeated the stable states in r²SCAN as single points on VASP's structures and spins, with its own PAW files and its own energies of the elements. It then searched each for a lower electronic state, with the spin free and the atoms held. The structures, the band edges, any change in a larger supercell and any hydrogen-like estimate are taken from the first calculation, so those aren't checked.", "formation_energy_from_the_elements_in_mid_gap": {"VASP_eV": 1.36, "dft_eV": 1.33, "difference_as_percent": -2.2}, "search_by_charge": {"0": "It found no state more than 0.05 eV lower."}}}, "HSE06": {"method": {"name": "HSE06 supercell at one k-point, with the atoms relaxed from where r²SCAN left them after a search in PBEsol, and corrected for its size, with r²SCAN's changes of energy in a larger supercell of 128 atoms at four k-points", "program": "Our DFT code, after the semilocal runs in VASP 6.6.1, with our own scripts for the search, the relaxations and the size correction", "known_error": "As it's run here, against 9 measured levels of interstitials (all in Si or Ge), this method was 0.13 eV off on average, or 12% of the gap (28% at worst), where guessing mid-gap is 26% off. Any that it didn't find in the gap (2) count as at its edge. That missed our pass mark, since it lacked over a fifth of the levels. It gave no value for 1 more. As it's run here, against 33 measured levels of 4d and 5d metals on a site (21 in Si or Ge), this method was 0.12 eV off on average, or 10% of the gap (32% at worst), and mostly too high, where guessing mid-gap is 26% off. Any that it didn't find in the gap (6) count as at its edge. That passed our mark. The tests of the method as it's run here weren't blind: the calculation, and our rules for which values count, were refined after results on those cases had been seen, though nothing was fitted to them."}, "values": {"host_band_gap_eV": 1.36, "stable_charges": [0], "further_charges_may_be_stable": true, "transition_levels": []}}, "DD-RSH-CAM": {"method": {"name": "DD-RSH-CAM supercell at one k-point, with the atoms relaxed from where r²SCAN left them after a search in PBEsol, and corrected for its size, with r²SCAN's changes of energy in a larger supercell of 128 atoms at four k-points", "program": "Our DFT code, after the semilocal runs in VASP 6.6.1, with our own scripts for the search, the relaxations and the size correction", "known_error": "As it's run here, against 9 measured levels of interstitials (all in Si or Ge), this method was 0.23 eV off on average, or 20% of the gap (54% at worst), and mostly too high, where guessing mid-gap is 26% off. Any that it didn't find in the gap (2) count as at its edge. That missed our pass mark, since it lacked over a fifth of the levels. It gave no value for 1 more. As it's run here, against 31 measured levels of 4d and 5d metals on a site (21 in Si or Ge), this method was 0.17 eV off on average, or 13% of the gap (32% at worst), and mostly too high, where guessing mid-gap is 25% off. Any that it didn't find in the gap (6) count as at its edge. That passed our mark. It gave no value for 2 more. The tests of the method as it's run here weren't blind: the calculation, and our rules for which values count, were refined after results on those cases had been seen, though nothing was fitted to them."}, "values": {"host_band_gap_eV": 1.57, "stable_charges": [0], "further_charges_may_be_stable": true, "transition_levels": []}}}, "formation_energy_from_the_elements_in_mid_gap": {"about": "The guest comes from its element at 0 K, and any atom that it replaces returns to its own, so no compound limits their chemical potentials. The Fermi level is in the middle of HSE06's gap, and each method has its own lowest charge there. The elements have r²SCAN's structures and magnetic orders in each method, but for weak moments and moves worth under 0.05 eV, and any change that r²SCAN found in a larger supercell is added in each. Unless it's noted otherwise, the r²SCAN and rev-vdW-DF2 values are VASP's, shifted by our DFT code's difference from it on single points in r²SCAN. The HSE06 value comes from the same code and supercells as its levels, with no dispersion forces. The rev-vdW-DF2 value comes from single points in VASP on r²SCAN's structures and spins, at each charge within 0.5 eV of the lowest in r²SCAN. HSE06's and rev-vdW-DF2's formation energies haven't been checked against measurements. HSE06's value rests on elemental Pd, and a hybrid is poorly suited to a metal with partly filled d bands.", "r²SCAN": {"program": "VASP, shifted towards our DFT code", "charge": 0, "energy_eV": 1.33}, "HSE06": {"program": "our DFT code", "charge": 0, "energy_eV": 0.97, "by_charge_with_fermi_level_at_valence_band_top_eV": {"0": 0.97}}, "rev-vdW-DF2": {"program": "VASP, shifted towards our DFT code", "charge": 0, "energy_eV": 1.36}, "agreement": {"on_the_sign": "they agree", "spread_eV": 0.39, "spread_as_percent_of_the_mean_size": 32}}, "explaining_quantities": {"about": "These are for the first supercell, and the charges that came out stable, except those whose energy is only an estimate. Each functional relaxes from the last one's structure, and stops once it's predicted to gain under 8 meV more (16 in r²SCAN, after its first step), so distances may be a few hundredths of an Å off its own minimum, or still the last one's. One k-point can split bonds that should be equal, by as much as 6% for a soft centre in a narrow gap, and so a splitting of that size doesn't show a real distortion. A guest's move off its site may be false too. Orbitals are Kohn–Sham ones at the supercell's one k-point, which misses the band edges, and count from that functional's own valence-band top with no correction for the cell's charge, so they aren't transition levels. The nearest atoms needn't all be bonded.", "host_band_edges_on_r²SCAN's_structure_with_the_mean_potentials_aligned": {"r²SCAN": {"valence_band_top_eV": 0.0, "conduction_band_bottom_eV": 0.93}, "HSE06": {"valence_band_top_eV": -0.17, "conduction_band_bottom_eV": 1.19}}, "host_static_permittivity_in_r²SCAN_principal_values": [13.6, 13.6, 13.6], "r²SCAN": {"moments_and_shares": "within VASP's atomic spheres", "by_charge": {"0": {"no_atom_moved_in_this_functional": true, "nearest_atoms_Å": {"Ga": [2.45, 2.48, 2.48], "As": [2.49, 2.5, 2.5]}, "largest_move_of_a_host_atom_Å": 0.16, "the_cell's_moment_μB": 0, "highest_filled_orbital": {"eV": 0.04, "percent_on_the_guest": 15}, "lowest_empty_orbital": {"eV": 1.89, "percent_on_the_guest": 2}}}}, "HSE06": {"moments_and_shares": "Hirshfeld's and Voronoi's, in our DFT code", "by_charge": {"+1": {"is_settled": false, "nearest_atoms_Å": {"As": [2.47, 2.48, 2.51], "Ga": [2.49, 2.51, 2.51]}, "largest_move_of_a_host_atom_Å": 0.15, "the_cell's_moment_μB": 1, "moment_on_the_guest_μB": 0.16, "highest_filled_orbital": {"eV": -0.11, "percent_on_the_guest": 5}, "lowest_empty_orbital": {"eV": 0.39, "percent_on_the_guest": 14}}, "0": {"no_atom_moved_in_this_functional": true, "nearest_atoms_Å": {"Ga": [2.45, 2.48, 2.48], "As": [2.49, 2.5, 2.5]}, "largest_move_of_a_host_atom_Å": 0.16, "the_cell's_moment_μB": 0, "highest_filled_orbital": {"eV": -0.03, "percent_on_the_guest": 8}, "lowest_empty_orbital": {"eV": 2.34, "percent_on_the_guest": 2}}}}, "DD-RSH-CAM": {"moments_and_shares": "Hirshfeld's and Voronoi's, in our DFT code", "by_charge": {"+1": {"is_settled": false, "nearest_atoms_Å": {"As": [2.47, 2.47, 2.5], "Ga": [2.48, 2.5, 2.51]}, "largest_move_of_a_host_atom_Å": 0.15, "the_cell's_moment_μB": 1, "moment_on_the_guest_μB": 0.14, "highest_filled_orbital": {"eV": -0.1, "percent_on_the_guest": 4}, "lowest_empty_orbital": {"eV": 0.45, "percent_on_the_guest": 12}}, "0": {"no_atom_moved_in_this_functional": true, "nearest_atoms_Å": {"Ga": [2.45, 2.48, 2.48], "As": [2.49, 2.5, 2.5]}, "largest_move_of_a_host_atom_Å": 0.16, "the_cell's_moment_μB": 0, "highest_filled_orbital": {"eV": -0.04, "percent_on_the_guest": 6}, "lowest_empty_orbital": {"eV": 2.35, "percent_on_the_guest": 3}}}}}, "structure": {"host": {"relaxed_in": "r²SCAN", "relaxed_by": "our DFT code", "cell": {"a": 5.668}, "sites": [["Ga", "4a", 0, 0, 0], ["As", "4c", 0.25, 0.25, 0.25]], "starting_structure": "a measured one from the Crystallography Open Database"}, "defect_in_r²SCAN": {"supercell_vectors_Å": [[-8.502, 0.0, 8.502], [0.0, 8.502, 8.502], [-8.502, 8.502, 0.0]], "the_16_nearest_atoms_from_the_guest_by_charge_Å": {"0": [["Ga", -0.73, -2.23, 0.72], ["Ga", 2.25, 0.73, 0.73], ["Ga", -0.73, 0.74, -2.26], ["As", 0.79, 2.22, -0.8], ["As", -2.23, -0.77, -0.82], ["As", 0.82, -0.78, 2.23], ["As", -2.03, 2.03, 2.03], ["Ga", 2.1, -2.09, -2.1], ["Ga", -0.65, 0.65, 3.53], ["Ga", -0.65, 3.53, 0.65], ["Ga", -3.54, 0.66, 0.65], ["As", 0.72, -3.58, -0.72], ["As", 3.59, -0.71, -0.72], ["As", 0.72, -0.71, -3.6], ["As", -2.14, -3.57, 2.14], ["As", 3.6, 2.15, 2.14]]}}}, "notes": {"on all the methods": ["Charges from +4 to 0 were calculated, in a supercell of 54 atoms whose images lie 12.0 Å apart. There, at one mean-value k-point, away from Γ, VASP relaxed 54 defect structures with PBEsol, and then, with r²SCAN, the best at each charge that the defect held. A relaxation stops, often at its first step in the second functional, once it is predicted to gain under 4 meV more in the first or 8 meV in the second (16 after its first step), and that gain is counted. One that runs out of steps may have up to 50 meV left. The size correction (after Kumagai and Oba) uses a static permittivity of 13.6. Of the structures in PBEsol, 28 began from random places, at charges of +2, +1 and 0. Where PBEsol left other forms near the best there, the lowest few were relaxed in r²SCAN too. Last, two in PBEsol began from the best structure of a nearby charge. That stage, with its finds carried to nearby charges, lowered the first supercell's own state by 0.18 eV at +2. Since the first supercell's size can decide between close structures, three more of them, at charges of +1 and 0, were relaxed in r²SCAN in a larger one too. No clearly lower state came of that.", "Only its likeliest places and some random ones were calculated, so a lower one may have been missed.", "A guest that takes a host atom's site, and leaves that atom between the others, can count as this defect too, but the search often misses such forms. The values aren't compared with those of the two as separate defects, which may cost less.", "Only the nearest neighbours are listed, so longer bonds may be left out.", "Every value leaves out spin–orbit coupling, which in r²SCAN narrows the host's gap by 0.11 eV (11%).", "The host was relaxed with its symmetry kept. On a coarser k-mesh that both codes took, VASP's gap with the supercell's PAW files differs from our DFT code's in HSE06 by −0.016 eV (−1.2%), and in DD-RSH-CAM by −0.075 eV (−4.7%). The conduction-band bottom is set by our DFT code's gap, so depths below it from VASP's cells would change by as much against VASP's own.", "DD-RSH-CAM's share of exact exchange comes from the electronic permittivity in r²SCAN, and wasn't made self-consistent. Fitted to the screening in the random-phase approximation on r²SCAN's bands, its inverse range is 1.20 Å⁻¹.", "The search can still miss a lower structure. In 91 settled defects of a random sample, twelve further random starting structures at each charge that they held lowered the least energy at some Fermi level by over 0.1 eV in 11, in r²SCAN's first supercell. The median of those falls was 0.4 eV (17% of the gap), and the largest 1.9 eV. Counting unstable charges too, 27 of 424 states fell by over 0.1 eV. This record's values include no such further random structures.", "At a charge of +2, the stage with random starts replaced the search's earlier state, for a gain of under 0.5 eV. That earlier state didn't go on to any larger supercell or hybrid, where it could be the lower. ", "To scale any error here, 0.1 eV is 7.4% of this crystal's gap in HSE06. The tests and other runs of ours that the methods' notes cite mostly used earlier builds of the programs."], "on r²SCAN": ["Aligned by the mean electrostatic potential, HSE06's valence-band top lies 0.17 eV below r²SCAN's, and its conduction-band bottom 0.25 eV above r²SCAN's, whose gap is 0.93 eV with the supercell's settings. Unless it is said below, a deep level stays put while those edges move, so its depth changes by that edge's shift.", "With r²SCAN, VASP also relaxed the states that are stable or nearly so in a larger supercell, of 128 atoms whose images lie 16.0 Å apart, and corrected them likewise. That changed their energies by +0.14 eV at +2, +0.08 eV at +1 and +0.06 eV at 0. In that cell they and the perfect crystal were last relaxed with four k-points in place of one, which by itself changed their energies by up to 0.04 eV, except that a state with a trapped or a widely spread carrier kept one, and takes that change from a state without it. The results include those changes, while the structures are the first cell's. Any other charge takes the change of the nearest one that was repeated. Counting from the valence-band top, the first cell alone gave no level in the gap.", "The defect is neutral at every Fermi level, with no level in the gap. No positive state was found to be stable in the gap (though the crossing (+1/0) lies only 0.02 eV inside the valence band).", "At a charge of 0, it has 3 Ga at 2.45 to 2.48 Å and 3 As at 2.49 Å.", "From its element at 0 K, whatever else that would form, it costs 0.62 eV less.", "Where Pd has a partly filled d or f shell, its levels are less sure, since r²SCAN misplaces such a shell. No run was made at a negative charge, since the search stops where PBEsol shows no level of the defect's own for more electrons, so such a state isn't ruled out. At a charge of +1 the defect misses being stable only because an empty level with a wide orbital is taken to move with the valence-band top. If that level is really the defect's own, the defect may turn positive in the gap after all.", "These numbers aren't settled, and are only for information. With the Fermi level at the valence-band top, the formation energy came out at 3.89 eV at a charge of +4.", "At a charge of +3, +2 and +1, where it isn't stable, the last carriers may be the band's own, which only so small a cell holds near the defect.", "The chemical potentials rest on energies at 0 K in r²SCAN, by our DFT code, of the elements, the host and any competing phases, each relaxed within its symmetry and searched for lower magnetic states in small cells. Those phases were picked from lists of known and predicted crystals by earlier calculations and learned potentials' estimates, so one may have been missed. Unmeasured cells that seem to be only the host with a little of the guest weren't counted."], "on HSE06": ["Our DFT code then relaxed the perfect cell and six of the defect's structures in HSE06, on the same lattice. The perfect cell's atoms hardly moved. The valence-band top is the perfect cell's highest level, moved by HSE06's step from its k-point to the true top, and the gap of 1.4 eV is HSE06's by our DFT code.", "A charge of +1 isn't counted, since its last carriers may belong to the host, and stay near the defect only in so small a cell. But it may be a real state of the defect.", "At each structure's end our DFT code searched for a lower electronic state, with the net spin free. The atoms were held in that search, so it can miss a state that is lower only once they have moved. For the states that count it found none more than 0.03 eV lower.", "With r²SCAN, VASP also relaxed the states that are stable or nearly so in a larger supercell, of 128 atoms whose images lie 16.0 Å apart, and corrected them likewise. That changed their energies by +0.14 eV at +2, +0.08 eV at +1 and +0.06 eV at 0. In that cell they and the perfect crystal were last relaxed with four k-points in place of one, which by itself changed their energies by up to 0.04 eV, except that a state with a trapped or a widely spread carrier kept one, and takes that change from a state without it. HSE06 wasn't run in that cell, and its energies at those charges are given the same changes. Any other charge takes the change of the nearest one that was repeated.", "As the Fermi level rises through the gap, the defect's charge seems to go from +1 to 0. (+1/0) isn't settled, and came out 0.05 eV above the valence-band top and 1.30 eV below the conduction-band bottom. No negative state was found to be stable in the gap.", "Counting from the valence-band top, the study from r²SCAN's energies, in the same gap, has no level in the gap.", "At a charge of +1, with one unpaired electron and 44% of the atoms' spin on two As and one Pd, it has 3 As at 2.47 to 2.51 Å and 3 Ga at 2.50 Å. At a charge of 0, it has 3 Ga at 2.45 to 2.48 Å and 3 As at 2.49 Å.", "The defect's own relaxation in HSE06 gained 0.02 eV at +4, 0.02 eV at +3, 0.01 eV at +2, 0.02 eV at +1 and 0.00 eV at 0.", "Where Pd has a partly filled d or f shell, its levels are less sure, since its starting structures and spins come from semilocal functionals, and a hybrid too can misplace such a shell. No run was made at a negative charge, since the search stops where PBEsol shows no level of the defect's own for more electrons, so such a state isn't ruled out."], "on DD-RSH-CAM": ["Our DFT code then relaxed the perfect cell and six of the defect's structures in DD-RSH-CAM, on the same lattice. The perfect cell's atoms hardly moved. The valence-band top is the perfect cell's highest level, moved by DD-RSH-CAM's step from its k-point to the true top, and the gap of 1.6 eV is DD-RSH-CAM's by our DFT code. DD-RSH-CAM's share of exact exchange falls from 100% at short range to 9% at long range, which is the inverse of the crystal's electronic permittivity, and is half way between at 0.4 Å.", "A charge of +1 isn't counted, since its last carriers may belong to the host, and stay near the defect only in so small a cell. But it may be a real state of the defect.", "At each structure's end our DFT code searched for a lower electronic state, with the net spin free. The atoms were held in that search, so it can miss a state that is lower only once they have moved. For the states that count it found none more than 0.03 eV lower.", "With r²SCAN, VASP also relaxed the states that are stable or nearly so in a larger supercell, of 128 atoms whose images lie 16.0 Å apart, and corrected them likewise. That changed their energies by +0.14 eV at +2, +0.08 eV at +1 and +0.06 eV at 0. In that cell they and the perfect crystal were last relaxed with four k-points in place of one, which by itself changed their energies by up to 0.04 eV, except that a state with a trapped or a widely spread carrier kept one, and takes that change from a state without it. DD-RSH-CAM wasn't run in that cell, and its energies at those charges are given the same changes. Any other charge takes the change of the nearest one that was repeated.", "As the Fermi level rises through the gap, the defect's charge seems to go from +1 to 0. (+1/0) isn't settled, and came out 0.08 eV above the valence-band top and 1.49 eV below the conduction-band bottom. No negative state was found to be stable in the gap.", "Counting from the valence-band top, the study from r²SCAN's energies, in HSE06's gap of 1.4 eV, has no level in the gap.", "At a charge of +1, with one unpaired electron and 41% of the atoms' spin on two As and one Pd, it has 3 As at 2.47 to 2.50 Å and 3 Ga at 2.48 to 2.51 Å. At a charge of 0, it has 3 Ga at 2.45 to 2.48 Å and 3 As at 2.49 Å.", "The defect's own relaxation in DD-RSH-CAM gained 0.01 eV at +4, 0.01 eV at +3, 0.01 eV at +2, 0.01 eV at +1 and 0.00 eV at 0.", "Where Pd has a partly filled d or f shell, its levels are less sure, since its starting structures and spins come from semilocal functionals, and a hybrid too can misplace such a shell. No run was made at a negative charge, since the search stops where PBEsol shows no level of the defect's own for more electrons, so such a state isn't ruled out."]}, "run_times": ["HSE06 single point, with a search for lower states, in our DFT code (54 atoms): 16 s on one H200.", "HSE06 relaxation, with a search for lower states, in our DFT code (54 atoms): 11 s on one H100.", "HSE06 band edges of the host in our DFT code (2 atoms): 6 s on 16 vCPUs (AMD EPYC).", "HSE06 relaxation, with a search for lower states, in our DFT code, 6 runs (55 atoms): 16 to 29 s each on one H200.", "DD-RSH-CAM single point, with a search for lower states, in our DFT code (54 atoms): 31 s on one H100.", "DD-RSH-CAM relaxation, with a search for lower states, in our DFT code, 7 runs (54 to 55 atoms): 18 to 67 s each on one H200.", "DD-RSH-CAM band edges of the host in our DFT code (2 atoms): 7 s on 16 vCPUs (AMD EPYC).", "HSE06 single point of a reference in our DFT code (1 atoms): 12 s on 8 vCPUs (AMD EPYC).", "r²SCAN single point, with a search for lower states, in our DFT code, 2 runs (54 to 55 atoms): 32 to 37 s each on 8 vCPUs (AMD EPYC).", "r²SCAN single point of a reference in our DFT code (1 atoms): 3 s on 8 vCPUs (AMD EPYC)."]}